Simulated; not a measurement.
{"formula": "La8Ir3Te4S", "space_group": "R-3m", "property": "Bader charges", "method": {"name": "r²SCAN+rVV10, with Bader's analysis of the density", "program": "our DFT code", "known_error": "In our tests on over 100 crystals, our DFT code's and VASP's mean charges of an element differed by 0.01 e in the median, and by about 0.3 e at most, in perchlorates, where our DFT code's match a calculation with all the electrons."}, "notes": ["Sites are numbered by element in the order of the structure's list, and are given only where an element's atoms differ by 0.05 e or more.", "A Bader charge is not an oxidation state: in a salt it's usually smaller, and in an alloy it also counts how the atoms share the space.", "Our own script averages the atoms' charges, and gives any maximum of the density on a bond between two like atoms of a non-metal or metalloid to those atoms.", "Electrons between the atoms, as in an electride, count as an atom's unless the density has a maximum there.", "The values leave out spin–orbit coupling."], "structure": {"cell": {"a": 8.592, "c": 22.649}, "sites": [["La", "6c", 0, 0, 0.2371], ["La", "18h", 0.1614, 0.8386, 0.0965], ["Ir", "9d", 0.5, 0, 0.5], ["Te", "3a", 0, 0, 0], ["Te", "9e", 0.5, 0, 0], ["S", "3b", 0, 0, 0.5]], "relaxed_in": "r²SCAN+rVV10", "starting_structure": "a calculated one from the Alexandria database"}, "values": {"mean_charges_e": {"La": 1.55, "Ir": -1.95, "Te": -1.27, "S": -1.43}, "charges_of_unlike_sites_e": {"La1": 1.51, "La2": 1.56}, "mean_basin_volumes_Å3": {"La": 23.0, "Ir": 34.2, "Te": 41.7, "S": 29.6}}, "ground_state": {"method": "r²SCAN+rVV10", "program": "our DFT code", "energy_above_hull_meV_per_atom": 18, "magnetic_order": "none"}, "run_times": {"this_property": ["Our DFT code, r²SCAN+rVV10 single point with Bader charges (16 atoms, 448 k-points): 51 s on 16 vCPUs (Intel Xeon)."]}}